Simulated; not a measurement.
{"formula": "NbRh3Al2", "space_group": "P4/mmm", "property": "electric field gradients and quadrupole couplings", "method": {"name": "r²SCAN", "program": "dft", "known_error": "In our tests on 74 crystals, 83 quadrupole couplings of various elements lay typically 10% from the measured ones, and within 25% four times in five, though small ones can be far off."}, "notes": ["The gradients are for atoms at rest. Vzz is the tensor's principal value of largest size. A coupling is the size of eQVzz/h, for the isotope's tabulated quadrupole moment Q (Stone, IAEA, INDC(NDS)-0833, 2021). A site's number counts its element's sites in the structure's order."], "caution": "Some of these results are doubtful; see the notes after them.", "structure": {"cell": {"a": 2.902, "c": 9.98}, "sites": [["Nb", "1a", 0, 0, 0], ["Rh", "1d", 0.5, 0.5, 0.5], ["Rh", "2h", 0.5, 0.5, 0.1929], ["Al", "2g", 0, 0, 0.344]], "relaxed_in": "r²SCAN", "starting_structure": "a calculated one from the Open Quantum Materials Database"}, "values": {"sites": {"Nb": {"Vzz_1e21_V_per_m2": -1.71, "asymmetry": 0.0, "isotope": "93Nb", "quadrupole_coupling_size_MHz": 13.2, "highest_NQR_line_MHz": 2.2}, "Rh1": {"Vzz_1e21_V_per_m2": null}, "Rh2": {"Vzz_1e21_V_per_m2": 0.62, "asymmetry": 0.0}, "Al": {"Vzz_1e21_V_per_m2": -0.2, "asymmetry": 0.0, "Vzz_axis": "along c", "isotope": "27Al", "quadrupole_coupling_size_MHz": 0.715, "highest_NQR_line_MHz": 0.214}}}, "ground_state": {"method": "r²SCAN", "program": "dft", "energy_above_hull_meV_per_atom": 0, "magnetic_order": "none"}, "notes_on_the_results": {"notes": ["In 10²¹ V/m², Vzz comes out as +0.95 (asymmetry 0.00) at Rh1. That isn't given as a value, since it changes much with the k-points.", "By Löwdin's projections, Al's p orbital along the axis of Vzz holds 0.78 electrons, and the two across it 0.72 each on average. These counts move charge from anions to cations, so they compare only between sites with like neighbours, and to about 0.03 electron. In our tests an imbalance of under 0.2 electron followed the gradient poorly.", "At Nb and Rh2, a coarser mesh of k-points may change the gradient by up to a quarter, or by 0.04 × 10²¹ V/m² where it is small."]}, "run_times": {"this_property": ["r²SCAN single point with electric field gradients (6 atoms, 4,704 k-points): 9 s on 16 vCPUs (AMD EPYC).", "r²SCAN single point with electric field gradients (6 atoms, 2,312 k-points): 14 s on 4 vCPUs (AMD EPYC).", "r²SCAN single point (6 atoms, 1,014 k-points): 12 s on 4 vCPUs (AMD EPYC).", "Together these used 4.1 vCPU-minutes."]}}